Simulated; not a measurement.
{"formula": "Y6Si2SbTe3", "space_group": "C2/m", "property": "plasma frequency and Fermi velocity", "method": {"name": "r²SCAN+rVV10", "program": "The DFT code and BoltzTraP2 26.3.1", "known_error": "In our tests on 28 metals, its plasma frequencies missed the measured ones by 13% in the median and were mostly too high, most of all in the magnets Fe and FeSn, at 1.7 and 2.6 times the measured."}, "notes": ["BoltzTraP2 interpolated the bands from 457 irreducible k-points. The sums over the Fermi surface are at 300 K, without spin–orbit coupling. The plasma frequency is Drude's, unscreened. All electrons are taken to have one mean free path λ, which isn't calculated. Correlations that make electrons heavier are left out."], "values": {"plasma_frequency_eV": 2.9, "rms_fermi_velocity_1e5_m_per_s": 6.61, "resistivity_times_mean_free_path_1e-16_ohm_m2": 39.5, "lowest_plasma_frequency_eV": 2.55, "highest_plasma_frequency_eV": 3.18, "resistivity_times_mean_free_path_along_best_axis_1e-16_ohm_m2": 33.8, "resistivity_times_mean_free_path_along_worst_axis_1e-16_ohm_m2": 49.7}, "structure": {"cell": {"a": 18.787, "b": 4.261, "c": 8.646, "beta": 104}, "sites": [["Y", "4i", 0.1676, 0, 0.1101], ["Y", "4i", 0.1744, 0, 0.5671], ["Y", "4i", 0.4882, 0, 0.7492], ["Si", "4i", 0.3322, 0, 0.6646], ["Sb", "2a", 0, 0, 0], ["Te", "2c", 0, 0, 0.5], ["Te", "4i", 0.3369, 0, 0.166]], "relaxed_in": "r²SCAN+rVV10", "starting_structure": "a calculated one from the Alexandria database"}, "ground_state": {"method": "r²SCAN+rVV10", "program": "dft", "energy_above_hull_meV_per_atom": 4, "magnetic_order": "none"}, "notes_on_the_results": {"notes": ["The plasma frequency is 3.18 eV along b, 2.93 at 19° from the normal to the ab plane and 2.55 at 19° from a, with a root mean square of 2.90. On their own k-mesh, these sums have 0.21 states per eV and atom at the Fermi level.", "The resistivity times λ is 33.8 × 10⁻¹⁶ Ω m² along b, 38.2 at 21° from the normal to the ab plane and 49.7 along [10−1], with a harmonic mean of 39.5."]}, "run_times": {"this_property": ["r²SCAN+rVV10 single point with band energies, 5 runs (12 atoms, 135 k-points): from 12 s (bands at 69 k-points) to 29 s (bands at 457 k-points) on 16 vCPUs (AMD EPYC), summing to 1.8 min.", "BoltzTraP2, band interpolation and Boltzmann transport, 3 runs (12 atoms, 4 bands): from 3 s (69 irreducible k-points) to 5 s (457 irreducible k-points) on 4 vCPUs (AMD EPYC), summing to 12 s.", "Together these used 30 vCPU-minutes."]}}